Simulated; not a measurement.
{"formula": "Li15Pd4", "space_group": "I-43d", "property": "dilute substitutional solute", "of": {"solute": "Zr"}, "method": {"name": "r²SCAN supercell, relaxed in a fixed cell and corrected for its strain", "program": "dft", "known_error": "In pure non-magnetic metals, plain r²SCAN missed 22 measured heats of solution by 0.13 eV on average and up to 0.5, 32 changes of volume by 0.6 Å³ and up to 3.8, with transition metals' the worst, and 18 bindings with a vacancy by 0.07 eV and up to 0.2, and all three heats at saturation were 0.3 to 0.7 eV too high; no compound was checked."}, "notes": ["One atom of Zr took the place of one of Li or Pd in a supercell of 76 atoms that repeats every 10.6 Å, and the atoms were relaxed in the fixed cell. Each of three unlike sites was calculated.", "An element's sites are numbered in the order in which the structure lists them."], "structure": {"cell": {"a": 10.6}, "sites": [["Li", "12a", 0.375, 0, 0.25], ["Li", "48e", 0.0398, 0.38, 0.1545], ["Pd", "16c", 0.2049, 0.2049, 0.2049]], "relaxed_in": "r²SCAN", "starting_structure": "a calculated one from the Materials Project"}, "values": {"replaces": "Li", "site": ["Li", "12a", 0.375, 0, 0.25], "heat_of_solution_from_its_element_eV": 0.25, "chemical_potential_of_the_replaced_atom_for_that_heat_from_its_element_eV": -0.05, "heat_of_solution_at_saturation_eV": 0.59, "change_of_volume_Å3_per_solute_atom": 9.9}, "ground_state": {"method": "r²SCAN", "program": "dft", "energy_above_hull_meV_per_atom": 0, "magnetic_order": "none"}, "notes_on_the_results": {"notes": ["Its heat of solution on Li1 is 0.25 eV, counted from ω-Zr (space group P6/mmm, lower in r²SCAN than its usual form). That is for the growth of the host that favours the solute most, with a chemical potential, counted from the element at 0 K, of −0.05 eV for Li, in equilibrium with solid Li₂Pd from the Materials Project. The heat would be 0.67 eV on Li2 and 2.57 eV on Pd, in the growth that favours each. So those differences needn't be site preferences. The Zr prefers the site of Li1 to that of Pd by 2.49 eV where the host is grown poorest in Li, and the site of Li1 to that of Pd by 2.28 eV where it is poorest in Pd. At saturation the heat on Li1 is 0.59 eV, with chemical potentials, counted from the elements at 0 K, of −0.29 eV for Zr and 0.00 eV for Li, in equilibrium with elemental Li and solid LiZrPd (structure by analogy). That heat depends on how stable solid LiZrPd really is, for which only a predicted structure was used. The higher the heat at saturation, the less dissolves.", "With the Zr on Li1, relaxing moves the nearest atoms: 8 Li by 0.20 Å outwards on average; 4 Pd by 0.19 Å inwards. The Zr stays on the site, and as nearest neighbours has 4 Pd at 2.67 Å and 8 Li at 2.93 to 2.98 Å. By the cell's stress and the host's bulk modulus, each atom of Zr would swell the crystal by 9.9 Å³, or 63% of a mean atom's volume. For a large misfit, larger cells changed the heats by up to 0.2 eV in our three tests, and may change them by more. The Zr has next to no moment.", "On Li2 the Zr would change the volume by +11.8 Å³, has next to no moment, and has 3 Pd at 2.57 to 2.61 Å and 7 Li at 2.88 to 3.05 Å. On Pd it would change the volume by +20.4 Å³, has a moment of 1.58 μB, and has 12 Li at 2.94 to 3.03 Å.", "No site between the atoms was calculated. Each cell was relaxed again after the Zr had been pushed 0.3 Å off its place, so that no symmetry could hold it. That gained no more than 0.02 eV. A lower form may still have been missed. Zero-point motion and the entropy of vibrations are left out."]}, "run_times": {"this_property": ["Choice of a supercell: 3 s on 16 vCPUs (AMD EPYC).", "r²SCAN single point, 9 runs: from 18 s (38 atoms, 256 k-points) to 6.5 min (76 atoms, 128 k-points, spin-polarised) on 16 vCPUs, summing to 20 min.", "r²SCAN relaxation in a fixed cell, 10 runs (76 atoms, 3×3×3 k-mesh): from 23 s (5 steps) to 5.4 min (spin-polarised, 5 steps) on 16 vCPUs, summing to 15 min.", "Together these used 9.3 vCPU-hours.", "Its runs, timed or not, include those on the perfect crystal, but not any shared ones behind its elements' energies and its competing phases."]}}